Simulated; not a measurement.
{"formula": "Cd4ZnO5", "space_group": "R3m", "property": "surface energy and band edges", "of": {"face": "(0 1 -1 2)", "terminations": ["Cd, with O at 0.30 Å and Zn at 0.62 Å beneath it as cut", "O, with Cd at 0.30 Å, O at 0.58 Å, Cd at 0.88 Å, O at 1.16 Å, Cd at 1.47 Å and O at 1.82 Å beneath it as cut"]}, "method": {"name": "r²SCAN on a slab", "program": "dft"}, "notes": ["The cut breaks 9.8 Cd–O (2.18 Å) and 2.0 Zn–O (2.08 Å) bonds per nm², for the two new faces together.", "The slab's two sides differ, so its energy and stress are their means, and any pair of numbers is in the order of the terminations.", "The slab is bare and stoichiometric. A learned potential (PET-OMat) chose its cut.", "The remaining notes are on the crystal's structure and ground state.", "The gap of an oxide of Zn, Cd, In or tetravalent Sn in r²SCAN is often half the real one."], "caution": "Some of these results are doubtful; see the notes after them.", "structure": {"cell": {"a": 3.489, "c": 43.648}, "sites": [["Cd", "3a", 0, 0, 0], ["Cd", "3a", 0, 0, 0.1951], ["Cd", "3a", 0, 0, 0.4025], ["Cd", "3a", 0, 0, 0.5975], ["Zn", "3a", 0, 0, 0.7985], ["O", "3a", 0, 0, 0.0499], ["O", "3a", 0, 0, 0.245], ["O", "3a", 0, 0, 0.4529], ["O", "3a", 0, 0, 0.6475], ["O", "3a", 0, 0, 0.8428]], "relaxed_in": "r²SCAN", "starting_structure": "a calculated one from the Alexandria database", "slab": {"atoms": 60, "thickness_A": 18.0, "surface_cell": {"a": 3.49, "b": 14.69, "gamma": 90.0}}}, "values": {"mean_surface_energy_J_per_m2": null, "ionisation_energy_eV": null, "electron_affinity_eV": null}, "ground_state": {"method": "r²SCAN", "program": "dft", "energy_above_hull_meV_per_atom": 110, "magnetic_order": "none"}, "notes_on_the_results": {"notes": ["As cut, the slab seems to have an electric field inside, from a polar cut or from charge that passes between its sides, and it wasn't relaxed. Another termination of this face needn't have one. Such a field tilts a slab's levels, and makes its energy depend on its thickness. So its figures are unreliable, and none is given as a value."], "on_the_method": {"known_error": "None applies, since it gives no value."}}, "run_times": {"this_property": ["The learned potential PET-OMat, first guess at the structure, which DFT may not use (10 atoms): 7 s on 4 vCPUs (Intel Xeon).", "The learned potential PET-OMat, screening and relaxations of candidate slabs, 4 runs (at most 128 atoms): from 1.8 min (1 face) to 4.6 min (14 faces) on 16 vCPUs, summing to 14 min.", "r²SCAN relaxation in a fixed cell, 5 runs (cell with vacuum): from 40 s (60 atoms, 8 k-points, 4 steps) to 4.4 min (60 atoms, 33 k-points, 10 steps) on 16 vCPUs (AMD EPYC), summing to 8.8 min.", "r²SCAN single point, 5 runs: from 20 s (10 atoms, 200 k-points) to 4.2 min (60 atoms, 10 k-points, cell with vacuum) on 4 vCPUs, summing to 8.4 min.", "r²SCAN single point, 19 runs: from 18 s (20 atoms, 120 k-points) to 7.5 min (120 atoms, 32 k-points, cell with vacuum) on 16 vCPUs (AMD EPYC), summing to 39 min.", "r²SCAN single point with band energies, 2 runs (cell with vacuum): 2.7 min (90 atoms, 10 k-points, bands at 17 k-points) and 4.3 min (60 atoms, 64 k-points, bands at 29 k-points) on 16 vCPUs (AMD EPYC).", "r²SCAN single point with band energies, 2 runs (10 atoms, bands at 1 k-point): 10 s (121 k-points) and 13 s (169 k-points) on 4 vCPUs (AMD EPYC).", "HSE06 single point (10 atoms, 121 k-points): 18 s on 16 vCPUs (Intel Xeon 6975P-C).", "HSE06 single point (60 atoms, 6 k-points, cell with vacuum): 4.3 min on 16 vCPUs (AMD EPYC).", "Together these used 20 vCPU-hours.", "These runs were for 6 cuts of its faces together."]}}